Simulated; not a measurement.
{"formula": "As2Se3", "space_group": "P-31c", "property": "optical response and colour of a metal", "method": {"name": "r²SCAN+rVV10", "program": "dft", "known_error": "In our tests on 21 metals, its reflectance near 633 nm missed the measured one by 4 percentage points in the median, but by 19 to 28 in copper, TiN and AuAl₂, and in an earlier test by 38 in VN."}, "notes": ["The spectrum is that of independent particles, without local fields or spin–orbit coupling. The free electrons' damping isn't calculated, but taken as 0.1 eV. The transitions between bands are smeared by 0.1 eV, and their lifetimes, which would smooth peaks and dips, are left out.", "A reflectance is a flat surface's at normal incidence, and the colour is that of its mirror reflection in daylight. They and ε are means over polarisations. The film is free-standing and has that mean ε, and the sunlight is AM1.5G. The sphere is far smaller than the wavelength, and a value for a range is a mean over photon energy."], "caution": "Some of these results are doubtful; see the notes after them.", "structure": {"cell": {"a": 6.544, "c": 13.084}, "sites": [["As", "2b", 0, 0, 0], ["As", "2c", "1/3", "2/3", 0.25], ["As", "4f", "1/3", "2/3", 0.4983], ["Se", "12i", 0.0201, 0.341, 0.1216]], "relaxed_in": "r²SCAN+rVV10", "starting_structure": "a calculated one from the Open Quantum Materials Database"}, "values": {"unscreened_plasma_energy_of_free_electrons_eV": null, "polarisation_of_plasmon_and_onset": "none, as they are those of the mean ε", "lowest_plasmon_eV": null, "interband_onset_eV": null, "reflectance_percent": {"450 nm": 59, "550 nm": 60, "633 nm": 56, "650 nm": 55}, "permittivity_at_633_nm": {"ε1": 23, "ε2": 32}, "interband_ε2": {"0.5 eV": 7.5, "0.75 eV": 14, "1 eV": 14, "1.25 eV": 25, "1.5 eV": 23, "2 eV": 34, "3 eV": 25, "5 eV": 6.9}, "colour_CIELAB": {"L*": 81, "a*": -1, "b*": 0, "C*": 1}, "sunlight_absorbed_by_an_opaque_piece_percent": 44, "daylight_through_a_10_nm_film_percent": 11, "width_of_hyperbolic_range_eV": 0.0, "absorption_of_a_small_sphere_in_water_um2_per_um3": {"400 to 700 nm": 7.9, "700 to 1350 nm": 2.2}, "mean_interband_ε2_from_800_to_2500_nm": 17}, "ground_state": {"method": "r²SCAN+rVV10", "program": "dft", "energy_above_hull_meV_per_atom": 120, "magnetic_order": "none"}, "notes_on_the_results": {"notes": ["In this method it is a semimetal, whose few free carriers depend on how the Fermi level is smeared. Their plasma energy comes out about 0.8 eV (0.8 across c and 0.7 along c), which is too rough to count as a value, and the plasmon gets none either.", "Up to 8 eV, the mean ε₂ of the transitions between bands has a local peak of 38 at 2.2 eV. It is already over 1 at 0.3 eV, the lowest energy that is looked at, so no onset is given.", "At 633 nm, depending on the polarisation, it reflects 53% across c and 62% along c, a contrast of 8 points by the unrounded values.", "The absorption of a small sphere of it in water has no strong, clear peak between 0.5 and 5 eV, but rises to 67 μm² per μm³ by 5 eV. The sphere's plasmon needs ε₁ near −3.5 and a small ε₂.", "From 2.53 eV to 2.68 eV, ε₁ is negative for one polarisation and positive for another. But to count as hyperbolic it has to be larger in size than ε₂ in both, and no such range is 0.05 eV wide. Within that stretch it comes nearest at 2.59 eV, where ε is 1.7 + 29i across c and −2.2 + 35i along c.", "The remaining notes are on the crystal's structure and ground state.", "The crystal lies 120 meV per atom above another structure of this formula, a measured one (COD 9011471) in space group P2_1/c, whose strongest bonds, judged by their lengths, form layers."]}, "run_times": {"this_property": ["r²SCAN+rVV10 single point with independent-particle optics (20 atoms, 196 k-points, 293 bands, k·p interpolation between the k-points): 76 s on 16 vCPUs (AMD EPYC)."]}}